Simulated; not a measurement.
{"formula": "Na2Ta2(P2O7)3", "space_group": "P6_3/m", "property": "relaxed structure and formation energy", "method": {"name": "r²SCAN", "program": "dft", "known_error": "On oxides and halides in our tests, it missed measured formation enthalpies by 0.07 eV per atom and volumes by 1% on average. Its competing phases and elements may have used any of our builds. Put on one zero, their energies agreed within 0.13 meV per atom in nine of ten, but about one magnetic run in fifty ended in another state."}, "notes": ["A learned potential took the relaxation's first steps, and DFT finished it. No distortion of lower symmetry was looked for, except any that an order of spins or orbitals brings, so the crystal may be unstable against one.", "The values with spin–orbit coupling rest on a further run, with no atom moved. All the others leave it out.", "The hull is built from a list of measured and predicted phases of these elements, in the same method. Most of those were relaxed by a learned potential and then loosely by DFT, which in a few left the potential's cell as it was.", "In our tests the cohesive energies of 22 transition metals missed by 0.4 eV per atom on average, and a compound carries its elements' errors in proportion.", "A label such as Na1 counts that element's sites, in the structure's order.", "The formation energy is relative to bcc Na, bcc Ta, black P (measured enthalpies usually start from red P or else from white P, which lies higher) and O₂ molecules.", "Our list of phases has no other structure of this formula, so none was compared.", "In a wide-gap oxide of Ti, V, Nb, Ta, Mo or W, the gap in r²SCAN is typically 0 to 15% below the measured edge of absorption, by our tests."], "structure": {"cell": {"a": 9.087, "c": 12.668}, "sites": [["Na", "2a", 0, 0, 0.25], ["Na", "2b", 0, 0, 0], ["Ta", "4f", "1/3", "2/3", 0.0247], ["P", "12i", 0.0211, 0.3593, 0.6346], ["O", "6h", 0.442, 0.3805, 0.25], ["O", "12i", 0.0423, 0.2098, 0.6266], ["O", "12i", 0.1428, 0.5111, 0.5657], ["O", "12i", 0.1623, 0.6785, 0.1122]], "relaxed_in": "r²SCAN", "before_relaxation": {"source": "a calculated one from the Materials Project", "space_group": "P6_3/m", "cell": {"a": 9.189, "c": 12.8}, "sites": [["Na", "2a", 0, 0, 0.25], ["Na", "2b", 0, 0, 0], ["Ta", "4f", "1/3", "2/3", 0.0241], ["P", "12i", 0.0213, 0.3607, 0.6346], ["O", "6h", 0.4428, 0.3833, 0.25], ["O", "12i", 0.0435, 0.2123, 0.6267], ["O", "12i", 0.1435, 0.5122, 0.5662], ["O", "12i", 0.1615, 0.6772, 0.111]]}}, "values": {"formation_energy_eV_per_atom": -2.565, "energy_above_hull_meV_per_atom": 0, "cohesive_energy_eV_per_atom": 5.73, "band_gap_eV": 4.08, "gap_is_direct": true, "least_direct_gap_eV": 4.08, "density_g_per_cm3": 3.41, "volume_Å3_per_atom": 14.61, "magnetic_order": "none", "formation_energy_with_spin_orbit_eV_per_atom": -2.564, "band_gap_with_spin_orbit_eV": 4.02, "least_direct_gap_with_spin_orbit_eV": 4.02, "dimensions_of_bonding": 3, "is_polar": false, "nearest_neighbours_Å": {"P–O": 1.47, "Ta–O": 1.96, "Na–O": 2.34}, "neighbours": {"Na1": "6 O at 2.34 Å [NaO₆ trigonal prism]", "Na2": "6 O at 2.37 Å [NaO₆ octahedron, angles 79 to 101°]", "Ta": "6 O at 1.96 Å [TaO₆ octahedron, angles 86 to 94°]", "P": "4 O at 1.47 to 1.60 Å", "O1": "2 P at 1.60 Å (132° apart)", "O2": "1 P at 1.47 Å and 2 Na at 2.34 and 2.37 Å", "O3 and O4": "1 P at 1.54 to 1.55 Å and 1 Ta at 1.96 Å (P–O–Ta 153 to 163°)"}, "shortest_distances_of_other_pairs_Å": {"Na–Na": 3.17}, "lowest_mixture_of_other_formulas": [{"formula": "NaTaP2O6(P2O7)", "space_group": "P2_12_12_1", "share_of_atoms": 0.613, "formation_energy_eV_per_atom": -2.482, "structure_is_by_analogy": true}, {"formula": "TaO(PO4)", "space_group": "Pnma", "share_of_atoms": 0.226, "formation_energy_eV_per_atom": -2.812, "structure_is_from": "the Materials Project"}, {"formula": "NaPO3", "space_group": "P-1", "share_of_atoms": 0.161, "formation_energy_eV_per_atom": -2.407, "structure_is_from": "the Materials Project"}], "energy_above_that_mixture_meV_per_atom": -20}, "notes_on_the_results": {"notes": ["Through its 6 O, each Na shares faces with 2 Na, and corners with 6 P. Through its 6 O, Ta shares corners with 6 P. Through its 4 O, P shares corners with 2 Na, 2 Ta and 1 P (P–O–P 132°).", "The relaxed crystal is itself among the listed phases, one from the Materials Project, and the Materials Project or the COD lists a sample in its space group.", "No moments survive from a start with parallel spins.", "The band gap is direct, at Γ."]}, "run_times": {"relaxation_and_ground_state": ["The learned potential PET-MAD, first guess at the structure, which DFT may not use (62 atoms): 22 s on 4 vCPUs (AMD EPYC).", "r²SCAN single point, 3 runs (62 atoms): from 13 s (18 k-points) to 32 s (48 k-points) on 16 vCPUs, summing to 67 s.", "r²SCAN relaxation (62 atoms, 18 k-points, 8 steps): 32 s on 16 vCPUs (AMD EPYC).", "r²SCAN single point with band energies, 2 runs (62 atoms, 18 k-points): 14 s (bands at 3 k-points) and 30 s (bands at 36 k-points) on 16 vCPUs (AMD EPYC).", "r²SCAN+SOC single point with band energies (62 atoms, 18 k-points, bands at 6 k-points): 37 s on 16 vCPUs (AMD EPYC).", "Together these used 49 vCPU-minutes."]}}